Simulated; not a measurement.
{"formula": "Nb2Ru2Zn", "space_group": "Cmcm", "property": "orbital make-up of the electronic states", "method": {"name": "r²SCAN, with Löwdin's projections of the states", "program": "our DFT code", "known_error": "In our tests on 61 crystals, our DFT code and VASP agreed within 0.05 eV on a centre and 1 point on a share nine times in ten, but another choice of orbitals often changes a share by 10 to 60% of itself, and typically moves a centre by 0.1 eV, or by 0.3 for an early metal's d and 0.7 for a metal's p."}, "notes": ["Our DFT code projects the states on free atoms' orbitals, made orthogonal by Löwdin's method, and our own script averages over energy, so counts and shares are approximate.", "A shell's centre is the mean energy of the middle 80% of its filled states, over all its element's atoms, and its marks are the means around their 10% and 90% points. Its count includes its share of the bonds, so a formally empty shell has one too.", "In our tests against measurement (in arXiv:1505.05245 and arXiv:2007.11150), r²SCAN put the d states of Zn and Cd 1.6 to 3.2 eV too high.", "Energies are from the Fermi level, and states are counted down to −12 eV, or −17 for Nb 4d and Zn 3d. A shell may have gaps between its marks, so its centre is a mean and needn't be a level. Weight in a distant band can pull a mark far out, and the centre too.", "Densities of states are of both spins, and are converged to about 5%, except beside narrow peaks and in dips. Those at the Fermi level are averaged over about 0.1 eV, so beside a steep edge they take in its tail.", "The rest of the states lies in shells that aren't named, such as most elements' outer s, or in no orbital, as between the atoms. Most metals' empty p shells aren't projected on, so their neighbours' counts and shares take in part of that weight."], "structure": {"cell": {"a": 3.199, "b": 21.944, "c": 4.353}, "sites": [["Nb", "4c", 0, 0.0545, 0.25], ["Nb", "4c", 0, 0.2445, 0.25], ["Ru", "4c", 0, 0.4539, 0.25], ["Ru", "4c", 0, 0.6474, 0.25], ["Zn", "4c", 0, 0.8523, 0.25]], "relaxed_in": "r²SCAN", "starting_structure": "a calculated one from the Alexandria database"}, "values": {"filled_shells": {"Nb 4d": {"electrons_per_atom": 4.2, "centre_eV": -2.75, "lower_mark_eV": -4.9, "upper_mark_eV": -0.6}, "Ru 4d": {"electrons_per_atom": 7.4, "centre_eV": -2.69, "lower_mark_eV": -4.7, "upper_mark_eV": -0.8}, "Zn 3d": {"electrons_per_atom": 9.9, "centre_eV": -7.01, "lower_mark_eV": -7.1, "upper_mark_eV": -6.5}}, "states_at_the_fermi_level_per_eV_per_atom": 0.64, "mean_states_per_eV_per_atom_in_ranges_from_the_fermi_level": {"−1.5 to 0 eV": 0.85, "−0.3 to 0 eV": 0.64, "0 to 0.3 eV": 0.49, "0 to 1.5 eV": 0.71}, "shares_at_the_fermi_level_percent": {"Nb 4d": 47, "Ru 4d": 37, "Zn 3d": 1, "the rest": 15}, "states_at_the_fermi_level_per_eV_per_atom_of_its_element": {"Nb 4d": 0.76, "Ru 4d": 0.59, "Zn 3d": 0.043}}, "ground_state": {"method": "r²SCAN", "program": "our DFT code", "energy_above_hull_meV_per_atom": 83, "magnetic_order": "none"}, "notes_on_the_results": {"notes": ["Within 1.5 eV of the Fermi level the density of states, per eV and atom and averaged over about 0.1 eV, is highest (1.32) at +1.20 eV. Within 1.5 eV of the Fermi level it is lowest (0.26) at +0.40 eV."]}, "run_times": {"this_property": ["Our DFT code, r²SCAN single point with density of states (10 atoms, 968 k-points, 6,615-point k-mesh for the density of states): 65 s on 16 vCPUs (AMD EPYC)."]}}